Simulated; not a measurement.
{"formula": "Ag8SiS6", "space_group": "Pna2_1", "property": "band gap under pressure", "method": {"name": "r²SCAN, from cells of slightly less and more volume with the shape and atoms relaxed, at 0 K", "program": "dft", "known_error": "In our tests of r²SCAN on nine mostly stiff crystals without moments, the gap's dE/d ln V was on average 1.0 eV from the measured one and its dE/dP 7 meV per GPa, though a soft crystal's error per GPa can be many times that."}, "notes": ["The remaining notes are on the crystal's structure and ground state.", "r²SCAN puts Cu's and Ag's filled d levels too high, so such a compound's gap is typically 0.6 to 1.1 eV too narrow, and can close."], "caution": "Some of these results are doubtful; see the notes after them.", "values": {"gap_slope_with_pressure_meV_per_GPa": null, "gap_slope_with_log_volume_eV": null, "least_direct_gap_slope_with_log_volume_eV": null, "hydrostatic_bulk_modulus_GPa": 50.0}, "structure": {"cell": {"a": 15.084, "b": 7.463, "c": 10.571}, "sites": [["Ag", "4a", 0.0125, 0.0155, 0], ["Ag", "4a", 0.0611, 0.2333, 0.2249], ["Ag", "4a", 0.0684, 0.5717, 0.9063], ["Ag", "4a", 0.0888, 0.607, 0.5813], ["Ag", "4a", 0.1325, 0.2682, 0.7569], ["Ag", "4a", 0.2243, 1.0028, 0.9708], ["Ag", "4a", 0.2308, 0.8765, 0.5767], ["Ag", "4a", 0.2404, 0.6299, 0.7915], ["Si", "4a", 0.1233, 0.732, 0.2378], ["S", "4a", 0.0075, 0.7275, 0.1214], ["S", "4a", 0.1137, 0.8259, 0.7559], ["S", "4a", 0.1214, 0.502, 0.3589], ["S", "4a", 0.1204, 0.269, -0.0058], ["S", "4a", 0.1275, 0.9642, 0.3579], ["S", "4a", 0.236, 0.728, 0.1166]], "relaxed_in": "r²SCAN", "starting_structure": "a measured one from the Crystallography Open Database"}, "ground_state": {"method": "r²SCAN", "program": "dft", "energy_above_hull_meV_per_atom": 0, "band_gap_eV": 1.08, "magnetic_order": "none"}, "notes_on_the_results": {"notes": ["With 2% less and more volume (steps of 0.02 in ln V), and the shape and atoms relaxed, the pressure changes by +1.10 and −0.90 GPa, which is a bulk modulus of 50.0 GPa. Each 1% of volume changes a by 0.23%, b by 0.43% and c by 0.34%.", "The r²SCAN gap changes by −9 meV when squeezed and by +20 meV when stretched. Those make no single slope. The squeezed side alone gives a dE/d ln V of 0.46 eV and the stretched side 0.98, and neither counts as a result.", "The least direct gap changes by −9 meV when squeezed and by +20 meV when stretched. Those make no single slope. The squeezed side alone gives a dE/d ln V of 0.46 eV and the stretched side 0.98, and neither counts as a result.", "The remaining notes are on the crystal's structure and ground state.", "The crystal's relaxation moved far from the starting structure."]}, "run_times": {"this_property": ["r²SCAN relaxation in a fixed cell, 6 runs (60 atoms, 36 k-points): from 92 s (4 steps) to 5.0 min (5 steps) on 16 vCPUs, summing to 18 min.", "r²SCAN single point with band energies, 3 runs (60 atoms, 12 k-points, bands at 18 k-points): 51 to 84 s each on 16 vCPUs (Intel Xeon), summing to 3.5 min.", "Together these used 5.8 vCPU-hours."]}}